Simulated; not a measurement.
{"defect": "N in place of Si", "passivant": "H", "place": "0.3 Å into the Si₀.₇₅Ge₀.₂₅ from interface 1, the (001) interface of Si₀.₇₅Ge₀.₂₅ under Si", "stack": "Si₀.₇₅Ge₀.₂₅ on Si(001)", "series": ["H beside N on the Si site of Si₀.₇₅Ge₀.₂₅ in a stack of Si₀.₇₅Ge₀.₂₅ on Si(001), by its depth at interface 1, the (001) interface of Si₀.₇₅Ge₀.₂₅ under Si"], "model": "The clean cell has 240 atoms and is 12.2 × 12.2 Å in the plane. It repeats 17 Å of Si₀.₇₅Ge₀.₂₅ and 16 Å of Si, with no vacuum. The cell is a coherent (001) superlattice of 17 Å of Si₀.₇₅Ge₀.₂₅ and 16 Å of Si, with Si's r²SCAN lattice constant in the plane (a = 5.444 Å). The Si₀.₇₅Ge₀.₂₅ is compressed by 0.9%. The alloy is quasi-random, with nearly its mean composition in each plane, and its band edges are those of a small cell that was chosen to match larger random ones'. It was built from the ideal lattices, and r²SCAN relaxed its atoms and, with the alloy ordered, its period.", "method": "Plane-wave PAW DFT in our DFT code, with waves that fade out about a cutoff of 510 eV and end at 561, the one k-point (¼, ¼, ¼) and 0.01 eV of Gaussian smearing. The meta-GGA r²SCAN and the screened hybrid HSE06 each relaxed all the atoms, at a fixed lattice. The learned potential PET-MAD, which knows no charge, relaxed 48 starts of the bare defect and 82 with the passivant, and proposed their forms. Rough neutral single points, and then the relaxed states' orbitals, suggested which charges could be stable with the Fermi level between about -0.3 and 1.1 eV on HSE06's scale below. No charge past ±4 was tried, nor past ±2 in a cell that differs from the clean one only by an O atom or an added H. r²SCAN relaxed the likeliest forms, and any that were built by rule, with the charge +1, 0 or −1 when bare and +2, +1, 0, −1 or −2 with the passivant. In each charge that the bare defect or the passivated one held, it also relaxed any new form among the lowest two that another learned potential found from those forms and 32 or more distortions. For the bare and the passivated defect that search had two rounds, whose starts and forms are counted together, repeats included. The second had more and other distortions, and handed up to twice as many forms to r²SCAN. HSE06 relaxed the lowest of them, and further starts. Each charge's lowest state was then solved again with a free spin and a search for lower electronic states. A charge counts only if it stays at the defect, and its periodic images are removed by this study's own solution of Komsa and Pasquarello's model for layered dielectrics. The single points are only of the charges that HSE06 holds. So small a cell can't show a shallow level. A layer's band edges are calculated apart, in the same functional on a k-mesh, and lined up by the potential at its inner atoms. They are the bulk material's, and lack a thin layer's confinement, though a monolayer's are those of the lone sheet. A crystal's have r²SCAN's shift from spin–orbit coupling, which nothing else has, and a glass's lie in the tails of its bands. No energy has vibrations or temperature.", "known_errors": "Against 10 measured activation energies of H₂'s reaction with dangling bonds and of the H's loss, with zero-point terms, HSE06 was 0.35 eV off on average (16% of their size). That missed our marks, but beat predicting no change between like cases. The others' mean misses were: HISS 0.36 eV (17%), r²SCAN 0.39 eV (18%). At the Si and Ge of a channel, its barriers counted from H₂ in the gas were on average 0.33 eV too low (21%), and its energies to free an H atom 0.48 eV too high (18%). Some of the measured barriers count from H₂ dissolved in the oxide, which could move that first error by 0.1 eV (6%) either way. Those are all in Si, SiGe, SiC or SiO₂, and no other material's, passivant's or step's energy was checked. r²SCAN's anharmonic X–H stretches were on average 2.6% from 12 measured ones, some of them on free surfaces. That failed our check, as it did no better between like cases than predicting no change. Against 10 measured levels of dangling bonds at Si and SiC under SiO₂, HSE06 was 0.58 eV off on average (28% of the gap). That failed our check, as it did no better between like cases than predicting no change. On Si its +1/0 levels were on average 0.31 eV too low (28%), and its 0/−1 levels 0.13 eV too high (12%). On SiC those of a C adatom over a second-layer C, which may not be the measured centre, were 2.01 eV too high (62%). Against 46 measured levels of main-group defects in bulk crystals, placed in the middle of such stacks' channels, HSE06 gave a value for 43, and was 0.13 eV off on average (7% of the gap). That missed our marks, but beat predicting no change between like cases. Against 24 measured levels of transition metals placed likewise, HSE06 was 0.18 eV off on average (13% of the gap). That passed our check. Against 7 measured valence offsets of heterojunctions, HSE06 was 0.12 eV off on average (23% of their size). That missed our marks, but beat predicting no change between like cases. HSE06's isotropic hyperfine couplings were a median of 22% from 9 measured ones. That missed our marks, but beat predicting no change between like cases. This stack's HSE06 barrier for holes from Si₀.₇₅Ge₀.₂₅ into Si, as a mean over its interfaces, is 0.04 eV (21%) over the median of 4 laboratories' measurements. A 4×4 k-mesh moved r²SCAN's formation energies of seven defects by up to 0.03 eV (about 1%) in a stack on Si that is 12 Å wide, and a Si vacancy's by 0.18 eV (about 5%) in one of 11 Å. The search for forms had one round unless the method says two, and it can miss a lower one, above all in a glass. After one round, a harder search put some charge over 0.1 eV lower in r²SCAN in 18 of 70 random defects, by 0.55 eV on average (19% of those formation energies) and up to 1.3. After two, a third round did so in 8 of 50 others, by 0.47 eV on average (23% of those formation energies) and up to 1.0. A state with fewer than two unpaired electrons had our DFT code's light search for lower electronic states, and its standard one lowered none of 180 such states. In 139 defects, VASP's r²SCAN levels on the same structures differed by 0.02 eV on average (0.8% of the first layer's HSE06 gap). In 73 cases drawn at random, a wider search from another seed found a passivated form over 0.1 eV lower in r²SCAN for 21, by up to 3.44 eV (74% of its binding energy). In 69 cases, VASP's r²SCAN binding energy on the same structures differed by 0.03 eV on average (0.5%).", "notes": ["In HSE06's charge 0 the passivant isn't bonded to N241, as it is in the rest. A level between the two sorts moves the passivant, which may have a barrier.", "The lone interstitial: In HSE06's charge +1 it brings the new bonds Si56–H241 and Si66–H241. In HSE06's charge −1 it brings the new bond Si62–H241.", "With the passivant: At a level outside the gap of Si₀.₇₅Ge₀.₂₅, one of the two charges would in time give its carrier to those bands. It stays at the defect here, since this thin cell's gap is wider or its own atoms hold it."], "conventions": "Edges, levels and orbitals count from each functional's own valence edge of Si₀.₇₅Ge₀.₂₅, where that layer comes nearest to the bare defect, though a lone interstitial inside that layer counts from the edge at its own place. A built-in field makes that edge vary with depth, which moves any energy that changes the charge. A binding energy is what it takes to remove the passivant, and a reaction energy is negative where passivation gives energy off. An energy at an edge or at mid-gap has the Fermi level there in Si₀.₇₅Ge₀.₂₅, and each defect in its lowest held charge. Atoms keep their numbers in the clean stack, added ones follow those, and z runs across the layers. Each near atom is at its periodic image nearest the defect, so a bond may cross the cell's edge. An IAO charge is an atom's charge in our DFT code's intrinsic atomic orbitals.", "band_edges_eV": {"HSE06": {"Si₀.₇₅Ge₀.₂₅": {"valence": 0.0, "conduction": 0.91}, "Si": {"valence": -0.26, "conduction": 0.86}}, "HISS": {"Si₀.₇₅Ge₀.₂₅": {"valence": 0.0, "conduction": 1.17}, "Si": {"valence": -0.28, "conduction": 1.12}}, "TASK": {"Si₀.₇₅Ge₀.₂₅": {"valence": 0.0, "conduction": 0.83}, "Si": {"valence": -0.25, "conduction": 0.75}}, "r²SCAN": {"Si₀.₇₅Ge₀.₂₅": {"valence": 0.0, "conduction": 0.57}, "Si": {"valence": -0.24, "conduction": 0.52}}, "G₀W₀ from HSE06, in the bulk crystal, on HSE06's scale, with no like correction to the defect's levels": {"known_error": "G₀W₀'s edges aren't shown to be better than the hybrids'. It has no vertex terms or vibrations, its gap of Si is 1.41 eV, or 26% over the 1.12 measured at room temperature, and a start from r²SCAN made seven crystals' gaps 6 to 15% narrower.", "Si₀.₇₅Ge₀.₂₅": {"valence": -0.55, "conduction": 0.62}, "Si": {"valence": -0.81, "conduction": 0.6}}}, "binding_energy_eV": {"against a free H atom": {"with both in charge +1": {"HSE06": 2.3, "HISS": 2.4, "r²SCAN": 2.32}, "with both in charge 0": {"HSE06": 2.6, "HISS": 2.7, "r²SCAN": 2.63}, "with both in charge −1": {"HSE06": 1.98, "HISS": 2.12, "r²SCAN": 2.06}, "at the valence edge": {"HSE06": 2.57, "HISS": 2.58, "r²SCAN": 2.63}, "at mid-gap": {"HSE06": 2.6, "HISS": 2.7, "r²SCAN": 2.63}, "at the conduction edge": {"HSE06": 2.27, "HISS": 2.36, "r²SCAN": 2.4}}, "against interstitial H, as found at one place 8.3 Å into the Si₀.₇₅Ge₀.₂₅": {"at the valence edge, where HSE06 gives that the charge +1": {"HSE06": 1.4, "r²SCAN": 1.58}, "at mid-gap, where HSE06 gives that the charge +1": {"HSE06": 1.89, "r²SCAN": 1.8}, "at the conduction edge, where HSE06 gives that the charge −1": {"HSE06": 1.11, "r²SCAN": 1.29}}}, "reaction_energy_at_mid-gap_eV": {"exchanging atoms with H₂ molecules": {"HSE06": -0.34, "HISS": -0.44, "r²SCAN": -0.29}}, "effect on the gap of Si₀.₇₅Ge₀.₂₅": {"bare, it has a deep level in the gap; with the passivant, it is neutral across the gap": ["HSE06", "HISS", "TASK", "r²SCAN"]}, "lowest_held_charges_as_the_Fermi_level_rises_through_that_gap": {"bare": {"HSE06": ["+1", "0", "−1"], "HISS": ["+1", "0", "−1"], "TASK": ["0", "−1"], "r²SCAN": ["0", "−1"]}, "passivated": {"HSE06": ["0"], "HISS": ["0"], "TASK": ["0"], "r²SCAN": ["0"]}}, "charge_transition_levels_eV": {"bare": {"+1/0": {"HSE06": 0.04, "HISS": 0.12, "TASK": -0.19, "r²SCAN": -0.18}, "0/−1": {"HSE06": 0.58, "HISS": 0.84, "TASK": 0.47, "r²SCAN": 0.34}}, "passivated": {"+1/0": {"HSE06": -0.27, "HISS": -0.18, "TASK": -0.66, "r²SCAN": -0.49}, "0/−1": {"HSE06": 1.2, "HISS": 1.42, "TASK": 1.18, "r²SCAN": 0.91}}}, "agreement_of_the_functionals": {"spread_of_the_binding_energy_at_mid-gap": "0.10 eV, or 4% of HSE06's binding energy", "all_give_the_reaction_with_the_elements_one_sign": true}, "bare_at_mid-gap_in_HSE06": [{"charge": "0", "net_spin_moment_mu_B": 1, "atoms": [{"atom": "N241", "bonds_angstrom": {"Si121": 1.832, "Si127": 1.835, "Si102": 1.84}, "bond_angles_degrees": [118.0, 118.5, 118.8], "iao_charge": -0.95}, {"atom": "Ge106", "bonds_angstrom": {"Si96": 2.369, "Si94": 2.371, "Si113": 2.376}, "bond_angles_degrees": [111.6, 112.0, 112.1], "iao_charge": -0.1, "iao_charge_in_the_clean_stack": -0.09}], "new_bonds_angstrom": {"Si102–N241": 1.84, "Si121–N241": 1.83, "Si127–N241": 1.84}, "largest_move_of_a_host_atom_angstrom": {"within 5 Å": 0.42, "beyond": 0.14}, "hirshfeld_spins": {"Ge106": 0.46}, "hyperfine_couplings_MHz": [{"atom": "Ge106", "isotope": "Ge-73", "isotropic": -111.8, "principal_values": [-162.0, -86.7, -86.6]}, {"atom": "N241", "isotope": "N-14", "isotropic": 30.6, "principal_values": [27.7, 27.7, 36.3]}, {"atom": "Ge86", "isotope": "Ge-73", "isotropic": -12.6, "principal_values": [-16.2, -11.0, -10.5]}, {"atom": "Si113", "isotope": "Si-29", "isotropic": 6.3, "principal_values": [1.1, 8.2, 9.8]}], "included_correction_for_periodic_images_eV": 0.0}], "passivated_in_HSE06": [{"charge": "+1", "net_spin_moment_mu_B": 1, "atoms": [{"atom": "N241", "bonds_angstrom": {"H242": 1.045, "Si121": 1.971, "Si127": 1.973, "Si102": 1.987}, "bond_angles_degrees": [100.0, 100.4, 100.5, 116.4, 117.0, 117.2], "iao_charge": -0.78}, {"atom": "H242", "bonds_angstrom": {"N241": 1.045}, "iao_charge": 0.26}, {"atom": "Ge106", "bonds_angstrom": {"Si96": 2.353, "Si94": 2.356, "Si113": 2.361}, "bond_angles_degrees": [115.5, 115.8, 116.0], "iao_charge": -0.15, "iao_charge_in_the_clean_stack": -0.09}], "new_bonds_angstrom": {"Si102–N241": 1.99, "Si121–N241": 1.97, "Si127–N241": 1.97, "N241–H242": 1.04}, "largest_move_of_a_host_atom_angstrom": {"within 5 Å": 0.37, "beyond": 0.11}, "hirshfeld_spins": {"Ge106": 0.41}, "hyperfine_couplings_MHz": [{"atom": "Ge106", "isotope": "Ge-73", "isotropic": -26.0, "principal_values": [-75.7, -1.1, -1.1]}, {"atom": "N241", "isotope": "N-14", "isotropic": 39.8, "principal_values": [36.9, 36.9, 45.5]}, {"atom": "H242", "isotope": "H-1", "isotropic": -19.7, "principal_values": [-38.5, -38.4, 17.9]}, {"atom": "Si96", "isotope": "Si-29", "isotropic": 11.4, "principal_values": [6.1, 12.9, 15.1]}], "localised_orbitals": [{"eV": 0.29, "spin": "down", "filling": 0.0, "share_on_the_near_atoms": 0.64, "largest_shares": {"Ge106": 0.22, "H242": 0.12, "N241": 0.04}}], "included_correction_for_periodic_images_eV": 0.06}, {"charge": "0", "net_spin_moment_mu_B": 0, "atoms": [{"atom": "N241", "bonds_angstrom": {"Si121": 1.824, "Si127": 1.829, "Si102": 1.835}, "bond_angles_degrees": [119.3, 119.8, 120.0], "iao_charge": -0.96}, {"atom": "H242", "bonds_angstrom": {"Ge106": 1.519}, "iao_charge": -0.04}], "new_bonds_angstrom": {"Si102–N241": 1.84, "Ge106–H242": 1.52, "Si121–N241": 1.82, "Si127–N241": 1.83}, "largest_move_of_a_host_atom_angstrom": {"within 5 Å": 0.42, "beyond": 0.16}, "included_correction_for_periodic_images_eV": 0.0, "near_atoms_angstrom": {"H242": [0.27, -0.73, -0.6], "N241": [-0.27, 0.73, 0.6], "Si102": [-0.63, 1.79, -0.86], "Si127": [1.37, 0.83, 1.4], "Si121": [-1.62, -0.17, 1.43], "Ge106": [0.63, -1.94, -1.45], "Si97": [1.11, 2.38, -2.46], "Si114": [3.39, 1.3, 0.13], "Si92": [-2.39, 1.25, -2.47], "Si134": [2.23, -1.02, 2.75], "Ge111": [-3.54, -1.05, 0.14], "Si136": [-1.21, -2.17, 2.75], "Si113": [1.2, -3.63, 0.11], "Si96": [-1.32, -2.4, -2.7], "Si94": [2.46, -1.18, -2.73], "Si112": [-1.32, 3.78, 0.19], "Si137": [1.1, 2.63, 2.89], "Si132": [-2.52, 1.41, 2.91], "Si122": [0.51, 4.45, 1.51]}}, {"charge": "−1", "net_spin_moment_mu_B": 1, "atoms": [{"atom": "N241", "bonds_angstrom": {"H242": 1.04, "Si121": 1.759, "Si127": 1.762}, "bond_angles_degrees": [106.8, 107.0, 138.7], "iao_charge": -0.97}, {"atom": "H242", "bonds_angstrom": {"N241": 1.04}, "iao_charge": 0.26}, {"atom": "Si102", "bonds_angstrom": {"Si92": 2.324, "Si97": 2.326, "Si112": 2.357}, "bond_angles_degrees": [110.8, 111.4, 112.0], "iao_charge": -0.06, "iao_charge_in_the_clean_stack": 0.0}], "new_bonds_angstrom": {"Si121–N241": 1.76, "Si127–N241": 1.76, "N241–H242": 1.04}, "largest_move_of_a_host_atom_angstrom": {"within 5 Å": 0.31, "beyond": 0.14}, "hirshfeld_spins": {"Si102": 0.41, "Ge106": 0.07}, "hyperfine_couplings_MHz": [{"atom": "Si102", "isotope": "Si-29", "isotropic": -376.3, "principal_values": [-482.9, -323.6, -322.4]}, {"atom": "Ge106", "isotope": "Ge-73", "isotropic": -83.2, "principal_values": [-89.7, -80.3, -79.4]}, {"atom": "N241", "isotope": "N-14", "isotropic": 5.2, "principal_values": [2.5, 3.2, 9.9]}, {"atom": "Si97", "isotope": "Si-29", "isotropic": 5.8, "principal_values": [2.5, 6.7, 8.4]}], "localised_orbitals": [{"eV": 0.45, "spin": "up", "filling": 1.0, "share_on_the_near_atoms": 0.64, "largest_shares": {"Si102": 0.19, "Ge106": 0.16, "H242": 0.06, "N241": 0.05}}], "included_correction_for_periodic_images_eV": 0.03}], "hydrogen's_vibrations_in_r²SCAN": {"charge": "0", "stretches_with_only_that_bond's_atoms_moving_per_cm": [{"bond": "Ge106–H242", "length_angstrom": 1.516, "with_H": {"harmonic": 2157, "anharmonic_fundamental": 2051}, "with_D": {"harmonic": 1536, "anharmonic_fundamental": 1484}}], "harmonic_modes_of_its_H_with_all_other_atoms_held_per_cm": [546, 550, 2144], "their_zero_point_energy_eV": {"H": 0.201, "D": 0.142}}, "higher_forms_with_the_passivant": {"charge +1": {"r²SCAN": [{"eV_higher": 0.23, "net_spin_moment_mu_B": 1, "new_bonds_angstrom": {"Si102–N241": 1.93, "Ge106–N241": 2.21, "Si127–N241": 1.93, "N241–H242": 1.05}}, {"eV_higher": 0.72, "net_spin_moment_mu_B": 1, "new_bonds_angstrom": {"Si102–N241": 1.93, "Ge106–N241": 2.24, "Si127–N241": 1.94, "N241–H242": 1.03}}, {"eV_higher": 0.75, "net_spin_moment_mu_B": 1, "new_bonds_angstrom": {"Si97–H242": 1.66, "Si102–N241": 1.78, "Si102–H242": 1.62, "Si121–N241": 1.84, "Si127–N241": 1.86}, "broken_bonds_angstrom": {"Si97–Si102": 3.23}}, {"eV_higher": 0.78, "net_spin_moment_mu_B": 1, "new_bonds_angstrom": {"Si102–N241": 1.87, "Si114–H242": 1.65, "Si121–N241": 1.84, "Si127–N241": 1.78, "Si127–H242": 1.61}, "broken_bonds_angstrom": {"Si114–Si127": 3.21}}]}, "charge 0": {"HSE06": [{"eV_higher": 0.11, "net_spin_moment_mu_B": 0, "new_bonds_angstrom": {"Si102–H242": 1.47, "Ge106–N241": 2.0, "Si121–N241": 1.8, "Si127–N241": 1.8}}], "r²SCAN": [{"eV_higher": 0.13, "net_spin_moment_mu_B": 0, "new_bonds_angstrom": {"Si102–H242": 1.47, "Ge106–N241": 2.01, "Si121–N241": 1.8, "Si127–N241": 1.8}}, {"eV_higher": 0.22, "net_spin_moment_mu_B": 0, "new_bonds_angstrom": {"Si102–N241": 1.8, "Ge106–N241": 2.0, "Si121–N241": 1.8, "Si127–H242": 1.47}}, {"eV_higher": 0.32, "net_spin_moment_mu_B": 0, "new_bonds_angstrom": {"Si102–N241": 1.97, "Si121–N241": 1.94, "Si127–N241": 1.95, "N241–H242": 1.1}}, {"eV_higher": 0.6, "net_spin_moment_mu_B": 0, "new_bonds_angstrom": {"Si121–N241": 1.79, "Si127–N241": 1.79, "N241–H242": 1.03}}, {"eV_higher": 1.06, "net_spin_moment_mu_B": 0, "new_bonds_angstrom": {"Si102–N241": 1.92, "Ge106–N241": 2.16, "Si127–N241": 1.93, "N241–H242": 1.03}}, {"eV_higher": 1.19, "net_spin_moment_mu_B": 0, "new_bonds_angstrom": {"Si102–N241": 2.04, "Si102–H242": 1.7, "Ge106–N241": 2.13, "Si121–N241": 1.89, "Si127–N241": 2.03, "Si127–H242": 1.71}}]}, "charge −1": {"r²SCAN": [{"eV_higher": 0.67, "net_spin_moment_mu_B": 1, "new_bonds_angstrom": {"Si102–N241": 1.86, "Si102–H242": 1.72, "Si121–N241": 1.79, "Si127–N241": 1.85, "Si127–H242": 1.74}}, {"eV_higher": 0.91, "net_spin_moment_mu_B": 1, "new_bonds_angstrom": {"Si102–N241": 1.79, "Si102–H242": 1.54, "Si121–N241": 1.79, "Si127–N241": 1.82}, "broken_bonds_angstrom": {"Si97–Si102": 3.28}}, {"eV_higher": 0.99, "net_spin_moment_mu_B": 1, "new_bonds_angstrom": {"Si102–N241": 1.84, "Si114–H242": 1.76, "Si121–N241": 1.8, "Si127–N241": 1.78, "Si127–H242": 1.58}, "broken_bonds_angstrom": {"Si114–Si127": 3.29}}]}}, "run_times": ["r²SCAN relaxation in our DFT code, 30 runs (240 to 241 atoms): 38 to 621 s each on 16 vCPUs (AMD EPYC, Intel Xeon).", "search of the defect's forms with the learned potential PET-MAD, 6 runs (240 to 241 atoms): 236 to 375 s each on 16 vCPUs (AMD EPYC, Intel Xeon).", "r²SCAN single point with a search for lower states in our DFT code, 4 runs (240 to 241 atoms): 121 to 580 s each on 16 vCPUs (AMD EPYC, Intel Xeon).", "r²SCAN rough single points on the proposed forms in our DFT code, 17 runs (240 to 241 atoms): 20 to 193 s each on 16 vCPUs (AMD EPYC, AMD EPYC 9755, Intel Xeon, Intel Xeon 6975P-C).", "r²SCAN relaxation in our DFT code, 70 runs (240 to 241 atoms): 10 to 27 s each on one H100.", "relaxations with a learned potential, and not DFT, 20 runs (240 to 241 atoms): 4 to 13 s each on one shared H100.", "r²SCAN single point with a search for lower states in our DFT code, 10 runs (240 to 241 atoms): 12 to 30 s each on one H100.", "HSE06 relaxation in our DFT code, 7 runs (240 to 241 atoms): 14 to 30 s each on one H200.", "HSE06 single point with a search for lower states in our DFT code, 4 runs (240 to 241 atoms): 34 to 51 s each on one H200.", "HSE06 relaxation in our DFT code, 9 runs (240 to 241 atoms): 16 to 34 s each on one H100.", "HSE06 single point with a search for lower states in our DFT code, 6 runs (240 to 241 atoms): 38 to 45 s each on one H100.", "HISS single point with a search for lower states in our DFT code, 6 runs (240 to 241 atoms): 55 to 69 s each on one H100.", "HISS single point with a search for lower states in our DFT code (240 atoms): 59 s on one H200.", "TASK single point with a search for lower states in our DFT code, 6 runs (240 to 241 atoms): 12 to 21 s each on one H100.", "TASK single point with a search for lower states in our DFT code (240 atoms): 140 s on 16 vCPUs (AMD EPYC).", "r²SCAN displacements of hydrogen in our DFT code (241 atoms): 1,402 s on 16 vCPUs (Intel Xeon Platinum 8259CL)."]}